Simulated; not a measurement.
{"formula": "Ag2NiFeF7", "space_group": "Imma", "property": "refractive index and optical absorption", "method": {"name": "r²SCAN+U by independent particles, moved to HSE06's gap, without excitons, local fields, phonons or spin–orbit coupling", "program": "dft", "known_error": "We have no test on magnets, and in our tests on 54 other crystals with direct gaps over 1.2 eV, it missed the refractive index measured below the gap by 3% on average."}, "notes": ["The onsets share the error of HSE06's gap. In our tests on 44 magnetic insulators of 3d metals, HSE06 missed the measured gap, mostly an edge of absorption, by 0.7 eV on average, and was usually too wide.", "Coordinates of k are in the reciprocal axes of the conventional cell.", "The remaining notes are on the crystal's structure and ground state.", "In our tests on five chlorides and bromides, the gap in r²SCAN with a U was up to 1.5 eV too narrow. We have tested no fluoride, whose gap may be several eV too narrow.", "r²SCAN+U can choose the wrong magnetic order, or give one to a crystal that really has none."], "caution": "Some of these results are doubtful; see the notes after them.", "structure": {"cell": {"a": 7.43, "b": 10.344, "c": 7.557}, "sites": [["Ag", "4a", 0, 0, 0], ["Ag", "4c", 0.25, 0.25, 0.25], ["Ni", "4b", 0, 0, 0.5], ["Fe", "4d", 0.25, 0.25, 0.75], ["F", "4e", 0, 0.25, 0.8381], ["F", "8h", 0, 0.0964, 0.272], ["F", "16j", 0.1968, 0.1198, 0.5771]], "relaxed_in": "r²SCAN+U (U = 2.4 eV on Ni and 2.5 eV on Fe)", "starting_structure": "a calculated one from the Materials Project"}, "values": {"refractive_index_at_long_wavelengths": 1.66, "electronic_permittivity": 2.76, "refractive_index_at_589_nm": 1.7, "refractive_index_at_589_nm_by_polarisation": {"along a": 1.67, "along b": 1.72, "along c": 1.72}, "birefringence_at_long_wavelengths": 0.036, "birefringence_at_589_nm": 0.049, "abbe_number": null, "onset_of_direct_absorption_at_1_per_μm_eV": 2.66, "onset_above_band_gap_eV": 0.13, "onset_of_direct_absorption_at_10_per_μm_eV": 5.45, "direct_absorption_at_589_nm_per_μm": 0, "efficiency_of_an_ideal_solar_cell_0.5_μm_thick_by_direct_absorption_percent": 8.0}, "ground_state": {"method": "r²SCAN+U", "program": "dft", "energy_above_hull_meV_per_atom": 9, "magnetic_order": "ferrimagnetic"}, "notes_on_the_results": {"notes": ["Every transition is moved up by 1.32 eV, which makes the least direct gap 2.60 eV, as in HSE06. The band gap in HSE06 is 2.53 eV, and without a phonon or the flip of a spin nothing is absorbed between the two.", "The transition across r²SCAN+U's least direct gap, at the zone-boundary point k = (0, 1, 0), is forbidden or nearly so: its Kane energy 2|p|²/m is under 0.01 eV. No transition at that point up to 3.0 eV higher has a mean Kane energy of 1 eV.", "Some polarisation reaches 1 per μm at 2.62 eV, and at 2.75 eV all of them do, a spread of 0.13 eV. By axis, it is first reached at 2.62 eV along a, 2.73 eV along b and 2.75 eV along c.", "Up to 10 eV, the mean ε₂, smoothed by 0.1 eV, has 6 peaks, of which the lowest in energy and the most prominent are 0.50 at 2.9 eV, 0.40 at 3.7 eV, 0.61 at 5.0 eV and 1.8 at 8.1 eV.", "The mean index rises by 0.0664 from 656 to 486 nm, for an Abbe number of 10.6, which doesn't count, since the crystal absorbs at or near those wavelengths.", "Sunlight (AM1.5G) offers 5.8 mA/cm² above the band gap of 2.53 eV, of which a film 500 nm thick on a mirror, with no reflection at its front, absorbs 3.9 by direct transitions. With only the radiative loss of a perfect absorber with that gap, a film's efficiency would be 8.0%. That is as uncertain as the absorption near the edge.", "The shift exceeds the gap that it corrects, so the strength of the absorption near the edge is uncertain. Where that absorption is strong, the index is uncertain too, even at long wavelengths. In a magnet one shift for all transitions is crude, and those within an ion's own shell, which colour many such crystals, are missing.", "The remaining notes are on the crystal's structure and ground state.", "A non-collinear magnetic order, of which none was calculated, is likely to be lower."]}, "run_times": {"this_property": ["HSE06 single point with band energies (22 atoms, 3×3×3 k-mesh, bands at 5 k-points, spin-polarised): 1.7 min on 16 vCPUs (Intel Xeon).", "r²SCAN+U single point with independent-particle optics (22 atoms, 5×5×5 k-mesh, 208 bands, k·p interpolation between the k-points, spin-polarised): 1.9 min on 16 vCPUs (Intel Xeon).", "r²SCAN+U single point with independent-particle optics (22 atoms, 5×5×5 k-mesh, 1 k-point for the optics, 49 empty bands, spin-polarised): 53 s on 16 vCPUs (Intel Xeon).", "Together these used 71 vCPU-minutes."]}}